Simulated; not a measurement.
{"formula": "Sr2ZnWO6", "space_group": "P2_1/c", "property": "quasiparticle band gap", "method": {"name": "G₀W₀ from r²SCAN with the DFT code's correction for the incomplete basis and the self-energy's off-diagonal terms, without phonons or spin–orbit coupling, but for the values that name the coupling", "program": "The DFT code, with the basis correction and the off-diagonal terms from", "known_error": "In our tests on 8 compounds of Zn, G₀W₀ from r²SCAN with the basis correction and the self-energy's diagonal alone missed 4 measured band gaps by 0.3 eV on average (by 11% in the median) and by 0.6 at worst, and was too wide in 3 and too narrow in 1. It lay from 0.13 eV below to 1.20 eV above the 4 measured optical gaps, which excitons can lower, and differed from them by 18% in the median. Spin–orbit coupling was included in those tests. This record also has the off-diagonal terms, which usually narrow the gaps of Zn's oxides. With them and with spin–orbit coupling, in 3 compounds of Zn, G₀W₀ from r²SCAN missed 3 measured band gaps by 0.2 eV on average (by 9% in the median) and by 0.3 at worst, and was too wide in 2 and too narrow in 1."}, "notes": ["For the gap with spin–orbit coupling, each band edge is moved as the coupling moves it in r²SCAN.", "Excitons absorb light below this gap: by some tens of meV in a covalent semiconductor, by up to several tenths of an eV in an oxide, and by 1 to 4 eV where molecular ions or separate groups, such as NO₂⁻ or VO₄³⁻, hold them.", "Coordinates of k are in the reciprocal axes of the conventional cell."], "caution": "Some of these results are doubtful; see the notes after them.", "structure": {"cell": {"a": 5.627, "b": 5.607, "c": 9.713, "beta": 125.35}, "sites": [["Sr", "4e", 0.2524, 0.017, 0.7495], ["Zn", "2a", 0, 0, 0], ["W", "2d", 0.5, 0, 0.5], ["O", "4e", 0.2077, 0.0063, 0.2609], ["O", "4e", 0.2666, 0.7173, 0.0273], ["O", "4e", 0.3125, 0.2373, 0.0279]], "relaxed_in": "r²SCAN", "starting_structure": "a measured one from the Crystallography Open Database"}, "values": {"band_gap_eV": 5.07, "gap_type": "indirect, but nearly direct", "valence_top_at": "zone-boundary point k = (0, 0, 0.5)", "conduction_bottom_at": "Γ", "least_direct_gap_eV": 5.12, "least_direct_gap_at": "Γ", "numerical_error_eV": 0.25, "quasiparticle_weight_at_valence_top": 0.76, "quasiparticle_weight_at_conduction_bottom": 0.8, "gap_between_the_same_states_in_r²SCAN_eV": 3.62, "gap_between_the_same_states_with_bare_exchange_eV": 13.9, "band_gap_with_spin_orbit_eV": 4.97, "gap_type_with_spin_orbit": "indirect", "least_direct_gap_with_spin_orbit_eV": 5.07}, "ground_state": {"method": "r²SCAN", "program": "dft", "energy_above_hull_meV_per_atom": 0, "band_gap_eV": 3.43, "band_gap_with_spin_orbit_eV": 3.33, "magnetic_order": "none"}, "notes_on_the_results": {"notes": ["Other k-points, in another valley or along a flat band, lie so near an edge in energy that whether the gap is direct is too close to tell. Taken at face value, the valence band is 0.02 eV lower at a point near k = (0.33, 0.33, −0.33) than at the zone-boundary point k = (0, 0, 0.5), and the conduction band is 0.03 eV higher at the zone-boundary point k = (0.5, 0.5, −0.5) than at Γ.", "In r²SCAN the valence-band top is at the zone-boundary point k = (0.5, 0, 0), where G₀W₀'s band is too near its own top to tell which is higher.", "In r²SCAN, G₀W₀'s two edge states lie 0.19 eV farther apart than r²SCAN's own band edges.", "On 32 k-points, with the screening and the empty bands cut off at 100 eV, G₀W₀'s gap is an unconverged 5.01 eV between the two states that form the edges with the basis correction, but before the bands mix. Extrapolating the mesh, from 8 and 32 points, changes that by 0.00 eV. The DFT code's own correction for the incomplete basis, taken from two further runs on that finer mesh, one without it and one with it and with the program's own choice of bands and screening cutoff, changes it by +0.10 eV. The self-energy's off-diagonal terms, which let the bands mix, are from one more run on that mesh, and change the gap by −0.04 eV. The numerical error is about ±0.25 eV, mostly from the basis. The basis's share of that error isn't measured for this crystal, but is taken as 40% of the correction, and at least 0.25 eV. That of the mixing isn't estimated, and is left out.", "Where r²SCAN mixes Zn's filled 3d levels into the valence top, the off-diagonal terms can undo part of that and raise the top, though no second code has checked by how much.", "The weights Z, the gaps between the same states and any remark on the bands' order are for the states before they mix.", "The compact d levels of Zn converge very slowly with the basis in GW, so where they form a band edge, the gap rests on the DFT code's correction for that basis, and may be off by a few tenths of an eV. Its accuracy isn't established for Zn, where the error may be larger.", "The quasiparticle equation is linearised, but for the off-diagonal terms' effect, which is the difference between its roots with and without them. The weights Z are from the runs without the basis correction.", "The DFT code gives the quasiparticle levels and their correction for the basis, and our own scripts extrapolate them in k-points and interpolate them onto a denser mesh of k-points."]}, "run_times": {"this_property": ["G₀W₀@r²SCAN quasiparticle energies with their ground state (20 atoms, 8 k-points, 650 bands, 100 eV screening cutoff): 50 s on 4 vCPUs (Intel Xeon).", "G₀W₀@r²SCAN quasiparticle energies with their ground state (20 atoms, 32 k-points, 650 bands, 100 eV screening cutoff): 1.8 min on 16 vCPUs (Intel Xeon).", "r²SCAN single point with band energies (20 atoms, 36 k-points, bands at 8 k-points): 17 s on 4 vCPUs (Intel Xeon).", "G₀W₀@r²SCAN quasiparticle energies without the basis correction, with their ground state (20 atoms, 32 k-points, 650 bands, 100 eV screening cutoff): 5.4 min on 4 vCPUs (Intel Xeon).", "G₀W₀@r²SCAN quasiparticle energies with the basis correction, with their ground state (20 atoms, 32 k-points, 436 bands, 100 eV screening cutoff): 5.8 min on 4 vCPUs (Intel Xeon).", "G₀W₀@r²SCAN quasiparticle energies with the basis correction and off-diagonal terms, with their ground state (20 atoms, 32 k-points, 436 bands, 100 eV screening cutoff): 11 min on 4 vCPUs (Intel Xeon).", "r²SCAN+SOC single point with band energies (20 atoms, 36 k-points, with a search for the band edges over many further k-points): 15 s on 16 vCPUs (AMD EPYC).", "Together these used 2.1 vCPU-hours."]}}